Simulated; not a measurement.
{"formula": "LiGaO2", "space_group": "Pna2_1", "property": "the elastic constants, and the bulk, shear and Young's moduli, in a hybrid", "method": {"name": "small strains in a hybrid, starting from the crystal as relaxed in r²SCANh", "program": "dft", "run_in": "r²SCANh", "as_run": ["The DFT code strained the relaxed crystal in r²SCANh. Its stresses are corrected for a coarse k-mesh by runs of r²SCAN."], "in_general": "The crystal is strained slightly along each independent direction, in the hybrid that relaxed it and its own magnetic order. Each cell's atoms are relaxed on a coarse k-mesh, and r²SCAN's change of stress on a fine one corrects for that, except in a magnetic or correlated insulator, or where a strain nearly closes r²SCAN's gap. The moduli are Hill's means at 0 K. The DFT code relaxes the crystal and each strained cell's atoms, and gives the stresses. Our own scripts combine them and fit the constants."}, "notes": ["The DFT code strained the relaxed crystal in r²SCANh. Its stresses are corrected for a coarse k-mesh by runs of r²SCAN."], "values": {"bulk_modulus_in_GPa": 97, "shear_modulus_in_GPa": 52, "Young's_modulus_in_GPa": 132}, "structure": {"cell": {"a": 5.383, "b": 6.334, "c": 4.992}, "sites": [["Li", "4a", 0.0821, 0.1243, 0], ["Ga", "4a", 0.083, 0.6261, -0.0042], ["O", "4a", 0.0698, 0.613, 0.626], ["O", "4a", 0.0912, 0.1378, 0.6049]], "relaxed_in": "r²SCANh", "starting_structure": "a measured one from the Crystallography Open Database"}, "notes_on_the_results": {"notes": ["Elastic constants in GPa (atoms relaxed under strains of about 1%, x along a and y in the plane of a and b): C₁₁ = 186, C₁₂ = 74.2, C₁₃ = 57.6, C₂₂ = 152, C₂₃ = 56.2, C₃₃ = 166, C₄₄ = 54.7, C₅₅ = 46.1, C₆₆ = 55.3.", "A polycrystal, by Hill's mean: bulk modulus 97.3 GPa, shear modulus 51.9 GPa, Young's modulus 132 GPa, Poisson's ratio 0.27.", "Held at the hybrid's lattice and not its own, and with its atoms relaxed, r²SCAN gives a bulk modulus of 98.6 GPa and a shear modulus of 50.5 GPa."]}, "run_times": {"this_calculation": ["r²SCAN relaxation in a fixed cell for the elastic constants, 7 runs (16 atoms, 120 k-points): from 21 s (3 steps) to 36 s (5 steps) on 16 vCPUs (AMD EPYC), summing to 3.6 min.", "r²SCANh relaxation in a fixed cell for the elastic constants, 6 runs (16 atoms, 24 k-points, 3 steps): 69 s to 4.2 min each on 16 vCPUs, summing to 14 min.", "r²SCAN single point for the elastic constants, 12 runs (16 atoms): from 3 s (24 k-points) to 24 s (120 k-points) on 4 vCPUs, summing to 1.7 min.", "Together these used 4.7 vCPU-hours."]}}